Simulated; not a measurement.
{"formula": "Mg(OH)2", "space_group": "P-3m1", "property": "the elastic constants, and the bulk, shear and Young's moduli", "method": {"name": "small strains, starting from the crystal as relaxed in r²SCAN", "program": "our DFT code", "run_in": "r²SCAN", "as_run": ["Our DFT code strained the relaxed crystal, in r²SCAN."], "by_quantity": ["bulk modulus: r²SCAN, Hill's mean"], "in_general": "The cell is strained slightly along each independent direction, its atoms are relaxed, and the elastic constants are read from the stresses, in the ground state's own method and magnetic order. The moduli are Hill's means for a dense polycrystal at 0 K. They say how a perfect crystal gives at first, and nothing of when it yields or breaks. Our DFT code, VASP or ABINIT gives the forces and stresses, and our own scripts fit the constants to them. Outside our DFT code they also relax the atoms, and they correct VASP's stress for its cutoff."}, "notes": ["Our DFT code strained the relaxed crystal, in r²SCAN."], "values": {"bulk_modulus_in_GPa": 54, "shear_modulus_in_GPa": 42, "Young's_modulus_in_GPa": 99}, "structure": {"cell": {"a": 3.144, "c": 4.676}, "sites": [["Mg", "1a", 0, 0, 0], ["O", "2d", "1/3", "2/3", 0.2217], ["H", "2d", "1/3", "2/3", 0.427]], "relaxed_in": "r²SCAN", "starting_structure": "a measured one from the Crystallography Open Database"}, "notes_on_the_results": {"notes": ["Elastic constants in GPa (atoms relaxed under strains of about 1%, x along a and y in the plane of a and b): C₁₁ = 171, C₁₂ = 48.4, C₁₃ = 13.2, C₃₃ = 63.8, C₄₄ = 27.6, C₁₄ = −1.4.", "A polycrystal, by Hill's mean: bulk modulus 54.1 GPa, shear modulus 41.6 GPa, Young's modulus 99.4 GPa, Poisson's ratio 0.19."]}, "run_times": {"this_calculation": ["Our DFT code, r²SCAN relaxation in a fixed cell for the elastic constants, 5 runs (5 atoms, 450 k-points): from 2 s (1 step) to 27 s (4 steps) on 4 vCPUs (Intel Xeon), summing to 96 s."]}}